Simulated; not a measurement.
{"formula": "Te6O11Br2", "space_group": "Cmcm", "property": "effective masses", "method": {"name": "r²SCAN+rVV10 without spin–orbit coupling or phonons, as the bare bands' conductivity masses, averaged over each edge's carriers at 300 K", "program": "The DFT code and BoltzTraP2 26.3.1", "known_error": "In our tests against HSE06 with spin–orbit coupling, r²SCAN's mean masses were 8% off for the electrons of 12 semiconductors and 13% off for the holes of nine, which were mostly too light."}, "notes": ["A carrier's mass is the harmonic mean over directions.", "The distance to the next band is the least at one k-point, among the states within 0.1 eV of the edge.", "Spin–orbit coupling on its heavy atoms can change the masses markedly.", "The remaining notes are on the crystal's structure and ground state.", "The gap in r²SCAN+rVV10 is typically 20 to 30% too narrow, by our tests.", "With spin–orbit coupling a gap in r²SCAN+rVV10 is usually too narrow, so it needn't be nearer the real one than the gap without."], "caution": "The crystal's structure or ground state is in some doubt; see the notes after the results.", "structure": {"cell": {"a": 11.804, "b": 6.886, "c": 15.523}, "sites": [["Te", "8f", 0, 0.0733, 0.1399], ["Te", "16h", 0.1561, 0.37, 0.5861], ["Br", "8g", 0.1707, 0.3125, 0.25], ["O", "4c", 0, 0.9334, 0.25], ["O", "8f", 0, 0.4225, 0.6135], ["O", "16h", 0.1194, 0.0802, 0.5941], ["O", "16h", 0.1501, 0.3353, 0.0358]], "relaxed_in": "r²SCAN+rVV10", "starting_structure": "a measured one from the Crystallography Open Database"}, "values": {"electron_mass_mₑ": 1.2, "electron_masses_by_direction_mₑ": {"along b": 0.99, "along c": 1.0, "along a": 2.4}, "electron_density_of_states_mass_mₑ": 1.4, "effective_density_of_conduction_states_at_300_K_per_cm3": 4.4e+19, "conduction_bottom_at": "Γ", "distance_to_the_next_conduction_band_eV": 0.09, "hole_mass_mₑ": 1.6, "hole_masses_by_direction_mₑ": {"along b": 0.83, "along c": 2.1, "along a": 5.4}, "hole_density_of_states_mass_mₑ": 1.8, "effective_density_of_valence_states_at_300_K_per_cm3": 6.3e+19, "valence_top_at": "Γ", "distance_to_the_next_valence_band_eV": 0.0}, "ground_state": {"method": "r²SCAN+rVV10", "program": "dft", "energy_above_hull_meV_per_atom": 0, "magnetic_order": "none"}, "notes_on_the_results": {"notes": ["The remaining notes are on the crystal's structure and ground state.", "The ground state's band edges weren't searched for again with spin–orbit coupling, so its gap with that may be too wide."]}, "run_times": {"this_property": ["r²SCAN+rVV10 single point with band energies, 6 runs (38 atoms, 16 k-points): from 10 s (bands at 26 k-points) to 94 s (bands at 320 k-points) on 16 vCPUs, summing to 5.6 min.", "BoltzTraP2, band interpolation and Boltzmann transport (38 atoms, 11 bands, 564 irreducible k-points): 25 s on 4 vCPUs (AMD EPYC).", "Together these used 91 vCPU-minutes."]}}